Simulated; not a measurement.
{"formula": "LuCuO2", "space_group": "R-3m", "property": "quasiparticle band gap", "method": {"name": "G₀W₀ from r²SCAN with the DFT code's correction for the incomplete basis and the self-energy's off-diagonal terms, without phonons or spin–orbit coupling, but for the values that name the coupling", "program": "The DFT code, with the basis correction and the off-diagonal terms from", "known_error": "In our tests on 40 compounds of Cu, G₀W₀ from r²SCAN with the basis correction and the self-energy's diagonal alone missed 26 measured band gaps by 0.3 eV on average (by 14% in the median) and by 0.8 at worst, and was too wide in 6 and too narrow in 20. It lay from 0.19 eV below to 0.78 eV above the 14 measured optical gaps, which excitons can lower, and differed from them by 7% in the median. Spin–orbit coupling was included in those tests. This record also has the off-diagonal terms, which usually narrow the gaps of Lu's oxides. With them, we have no test against measurement on like compounds."}, "notes": ["For the gap with spin–orbit coupling, each band edge is moved as the coupling moves it in r²SCAN.", "r²SCAN puts lutetium's filled 4f level too high, so the change that the coupling makes there may be far too large.", "Excitons absorb light below this gap: by some tens of meV in a covalent semiconductor, by up to several tenths of an eV in an oxide, and by 1 to 4 eV where molecular ions or separate groups, such as NO₂⁻ or VO₄³⁻, hold them.", "Coordinates of k are in the reciprocal axes of the conventional cell.", "The remaining notes are on the crystal's structure and ground state.", "r²SCAN binds monovalent Cu in oxides too weakly against divalent Cu and the metal, by about 0.1 eV for each Cu atom in our test against measurement. So it makes Cu₂O unstable against CuO and Cu, though the real one is stable."], "values": {"band_gap_eV": 4.03, "gap_type": "indirect", "valence_top_at": "near k = (0.36, 0.28, 0.5)", "conduction_bottom_at": "Γ", "least_direct_gap_eV": 4.3, "least_direct_gap_at": "zone-boundary point k = (0.5, 0, 0.5)", "numerical_error_eV": 0.25, "quasiparticle_weight_at_valence_top": 0.7, "quasiparticle_weight_at_conduction_bottom": 0.76, "gap_between_the_same_states_in_r²SCAN_eV": 2.75, "gap_between_the_same_states_with_bare_exchange_eV": 11.9, "band_gap_with_spin_orbit_eV": 4.0, "least_direct_gap_with_spin_orbit_eV": 4.27}, "structure": {"cell": {"a": 3.427, "c": 17.074}, "sites": [["Lu", "3a", 0, 0, 0], ["Cu", "3b", 0, 0, 0.5], ["O", "6c", 0, 0, 0.3937]], "relaxed_in": "r²SCAN", "starting_structure": "a calculated one, made by putting other elements into a structure from the Materials Project or the Crystallography Open Database and relaxing it with the learned potential PET-OMat"}, "ground_state": {"method": "r²SCAN", "program": "dft", "energy_above_hull_meV_per_atom": 31, "band_gap_eV": 2.75, "magnetic_order": "none"}, "notes_on_the_results": {"notes": ["On 108 k-points, with the screening and the empty bands cut off at 100 eV, G₀W₀'s gap is an unconverged 3.92 eV between the two states that form the edges with the basis correction, but before the bands mix. Extrapolating the mesh, from 32 and 108 points, changes that by 0.00 eV. The DFT code's own correction for the incomplete basis, taken from two further runs on that finer mesh, one without it and one with it and with the program's own choice of bands and screening cutoff, changes it by +0.09 eV. The self-energy's off-diagonal terms, which let the bands mix, are from one more run on that mesh, and change the gap by +0.01 eV. An edge lies between the mesh's points, where the correction is interpolated. The numerical error is about ±0.25 eV, mostly from the basis. The basis's share of that error isn't measured for this crystal, but is taken as 40% of the correction, and at least 0.25 eV. That of the mixing isn't estimated, and is left out.", "Where r²SCAN mixes Lu's filled 4f levels into the valence top, the off-diagonal terms can undo part of that and raise the top, though no second code has checked by how much.", "The weights Z, the gaps between the same states and any remark on the bands' order are for the states before they mix.", "The compact d and f levels of Cu and Lu converge very slowly with the basis in GW, so where they form a band edge, the gap rests on the DFT code's correction for that basis, and may be off by a few tenths of an eV. Its accuracy isn't established for Lu, where the error may be larger.", "The quasiparticle equation is linearised, but for the off-diagonal terms' effect, which is the difference between its roots with and without them. The weights Z are from the runs without the basis correction.", "The DFT code gives the quasiparticle levels and their correction for the basis, and our own scripts extrapolate them in k-points and interpolate them onto a denser mesh of k-points."]}, "run_times": {"this_property": ["G₀W₀@r²SCAN quasiparticle energies with their ground state, 2 runs (4 atoms, 159 bands, 100 eV screening cutoff): 9 s (32 k-points) and 18 s (108 k-points) on 4 vCPUs (AMD EPYC).", "r²SCAN single point with band energies, 2 runs (4 atoms, 196 k-points): 4 s (bands at 14 k-points) and 5 s (bands at 2 k-points) on 4 vCPUs (AMD EPYC).", "G₀W₀@r²SCAN quasiparticle energies without the basis correction, with their ground state (4 atoms, 108 k-points, 159 bands, 100 eV screening cutoff): 88 s on 4 vCPUs (Intel Xeon).", "G₀W₀@r²SCAN quasiparticle energies with the basis correction, with their ground state (4 atoms, 108 k-points, 132 bands, 101 eV screening cutoff): 91 s on 4 vCPUs (Intel Xeon).", "G₀W₀@r²SCAN quasiparticle energies with the basis correction and off-diagonal terms, with their ground state (4 atoms, 108 k-points, 132 bands, 101 eV screening cutoff): 40 s on 4 vCPUs (Intel Xeon).", "r²SCAN+SOC single point with band energies (4 atoms, 196 k-points, with a search for the band edges over many further k-points): 14 s on 4 vCPUs (AMD EPYC).", "Together these used 18 vCPU-minutes."]}}